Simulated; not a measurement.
{"formula": "Hf8MnNi2", "space_group": "C2/m", "property": "relaxed structure and formation energy", "method": {"name": "r²SCAN", "program": "dft", "known_error": "On alloys and other crystals with few anions or none in our tests, it missed measured formation enthalpies by 0.05 eV per atom and volumes by 1.5% on average. Its competing phases and elements may have used any of our builds. Put on one zero, their energies agreed within 0.13 meV per atom in nine of ten, but about one magnetic run in fifty ended in another state."}, "notes": ["A learned potential took the relaxation's first steps, and DFT finished it. No distortion of lower symmetry was looked for, except any that an order of spins or orbitals brings, so the crystal may be unstable against one.", "The values with spin–orbit coupling rest on a further run, with no atom moved. All the others leave it out.", "The hull is built from a list of measured and predicted phases of these elements, in the same method. Most of those were relaxed by a learned potential and then loosely by DFT, which in a few left the potential's cell as it was.", "In our tests the cohesive energies of 22 transition metals missed by 0.4 eV per atom on average, and a compound carries its elements' errors in proportion.", "The states at the Fermi level are averaged over about 0.1 eV.", "A label such as Hf1 counts that element's sites, in the structure's order.", "The formation energy is relative to hcp Hf, antiferromagnetic δ-Mn (lower in r²SCAN than its usual form) and ferromagnetic fcc Ni.", "Our list of phases has no other structure of this formula, so none was compared."], "structure": {"cell": {"a": 15.254, "b": 4.626, "c": 5.99, "beta": 100.34}, "sites": [["Hf", "4i", 0.088, 0, 0.4412], ["Hf", "4i", 0.1655, 0, 0.9636], ["Hf", "4i", 0.3078, 0, 0.6789], ["Hf", "4i", 0.4668, 0, 0.2411], ["Mn", "2a", 0, 0, 0], ["Ni", "4i", 0.2981, 0, 0.2662]], "relaxed_in": "r²SCAN", "before_relaxation": {"source": "a calculated one from the Alexandria database", "space_group": "C2/m", "cell": {"a": 15.302, "b": 4.629, "c": 6.039, "beta": 100.11}, "sites": [["Hf", "4i", 0.0882, 0, 0.4404], ["Hf", "4i", 0.1645, 0, 0.9626], ["Hf", "4i", 0.307, 0, 0.6797], ["Hf", "4i", 0.4678, 0, 0.2415], ["Mn", "2a", 0, 0, 0], ["Ni", "4i", 0.2982, 0, 0.2668]]}}, "values": {"formation_energy_eV_per_atom": -0.123, "energy_above_hull_meV_per_atom": 85, "cohesive_energy_eV_per_atom": 5.89, "band_gap_eV": 0.0, "states_at_fermi_level_per_eV_per_atom": 0.37, "unenhanced_sommerfeld_coefficient_mJ_per_K2_per_mol_of_atoms": 0.88, "density_g_per_cm3": 12.78, "volume_Å3_per_atom": 18.9, "magnetic_order": "none", "formation_energy_with_spin_orbit_eV_per_atom": -0.127, "band_gap_with_spin_orbit_eV": 0.0, "states_at_fermi_level_with_spin_orbit_per_eV_per_atom": 0.38, "dimensions_of_bonding": 3, "is_polar": false, "nearest_neighbours_Å": {"Hf–Ni": 2.45, "Hf–Mn": 2.57}, "neighbours": {"Hf1": "1 Mn at 2.74 Å, 10 Hf at 2.89 to 3.40 Å and 2 Ni at 3.22 Å", "Hf2": "3 Ni (1 at 2.46 and 2 at 2.80 Å), 1 Mn at 2.57 Å and 9 Hf at 2.99 to 3.43 Å", "Hf3": "3 Ni (1 at 2.45 and 2 at 2.87 Å) and 11 Hf at 2.97 to 3.88 Å [1 more Ni at 3.55 Å]", "Hf4": "1 Ni at 2.60 Å, 2 Mn at 2.82 Å and 11 Hf at 3.07 to 3.88 Å", "Mn": "8 Hf (2 at 2.57, 2 at 2.74 and 4 at 2.82 Å) [cube]", "Ni": "9 Hf at 2.45 to 3.22 Å"}, "shortest_distances_of_other_pairs_Å": {"Ni–Ni": 4.0}, "lowest_mixture_of_other_formulas": [{"formula": "Hf", "share_of_atoms": 0.5}, {"formula": "HfNi", "space_group": "Cmcm", "share_of_atoms": 0.364, "formation_energy_eV_per_atom": -0.5, "structure_is_from": "the Materials Project"}, {"formula": "HfMn2", "space_group": "P6_3/mmc", "share_of_atoms": 0.136, "formation_energy_eV_per_atom": -0.192, "structure_is_from": "the Materials Project"}], "energy_above_that_mixture_meV_per_atom": 85}, "notes_on_the_results": {"notes": ["No lower state came from starting with parallel or opposed spins."]}, "run_times": {"relaxation_and_ground_state": ["The learned potential PET-OMat, first guess at the structure, which DFT may not use (11 atoms): 10 s on 4 vCPUs (AMD EPYC).", "r²SCAN single point, 2 runs (11 atoms): 47 s (240 k-points, light settings) and 57 s (48 k-points, spin-polarised) on 4 vCPUs (Intel Xeon).", "r²SCAN single point, 9 runs: from 22 s (11 atoms, 240 k-points, spin-polarised, light settings) to 2.7 min (22 atoms, 128 k-points, spin-polarised, light settings) on 16 vCPUs (Intel Xeon), summing to 10 min.", "r²SCAN relaxation (11 atoms, 192 k-points, 7 steps): 40 s on 16 vCPUs (Intel Xeon).", "r²SCAN single point with band energies (11 atoms, 240 k-points, bands at 314 k-points): 47 s on 16 vCPUs (Intel Xeon).", "r²SCAN single point with density of states (11 atoms, 100 k-points, 800-point k-mesh for the density of states): 1.7 min on 16 vCPUs (Intel Xeon).", "r²SCAN+SOC single point with density of states (11 atoms, 100 k-points, 800-point k-mesh for the density of states): 2.0 min on 16 vCPUs (Intel Xeon).", "Together these used 4.2 vCPU-hours."]}}